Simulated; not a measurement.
{"formula": "Ru2PdPt9", "space_group": "P4/mmm", "property": "magnetic ground state among collinear orders", "method": {"name": "r²SCAN", "program": "dft", "known_error": "On metals with no moment on V to Ni or in an f shell in our tests, it told rightly whether a magnet has a net moment or is an antiferromagnet in 4 of 7, gave moments to 7 of 18 that have no magnetic order, and made weak magnets' moments several times too large. Its competing phases and elements may have used any of our builds. Put on one zero, their energies agreed within 0.13 meV per atom in nine of ten, but about one magnetic run in fifty ended in another state."}, "notes": ["The moments are spins alone, and a site's is that within a sphere whose radius is about 0.4 of its atom's shortest bond.", "A label such as Pt4 counts that element's sites, in the structure's order.", "The values with spin–orbit coupling rest on a further run, with no atom moved and the spins started along c. All the others leave it out.", "The magnetic orders were compared without spin–orbit coupling, which is strong on Ru, and can change which is lowest.", "r²SCAN can give a metal moments that are too large, or that the real one lacks, and can choose the wrong order."], "caution": "Some of these results are doubtful; see the notes after them.", "structure": {"cell": {"a": 3.924, "c": 11.774}, "sites": [["Ru", "2g", 0, 0, 0.3311], ["Pd", "1a", 0, 0, 0], ["Pt", "1c", 0.5, 0.5, 0], ["Pt", "2e", 0, 0.5, 0.5], ["Pt", "2h", 0.5, 0.5, 0.3349], ["Pt", "4i", 0, 0.5, 0.1697]], "relaxed_in": "r²SCAN", "starting_structure": "a calculated one from the Alexandria database"}, "values": {"magnetic_order": "antiferromagnetic", "kind_of_order_is_decided_in_this_method": true, "net_moment_μB_per_formula_unit": 0.0, "site_moments_μB": {"Ru": [1.92, -1.92], "Pt4": [0.13, -0.13, 0.0]}, "with_spin_orbit": {"sizes_of_spin_moments_μB": {"Ru": 1.73}}, "without_it_on_the_same_k_points": {"sizes_of_spin_moments_μB": {"Ru": 1.88}}, "list_of_orders": [{"order": "the ground state's order (spins opposed in half of the Ru–Ru pairs at 3.93 Å, all at 4.02 Å and none at 7.79 Å)", "energy_meV_per_magnetic_atom": -21}, {"order": "spins opposed in half of the Ru–Ru pairs at 3.93 Å, all at 4.02 Å and all at 7.79 Å", "energy_meV_per_magnetic_atom": -12.7}, {"order": "spins opposed in half of the Ru–Ru pairs at 3.93 Å, none at 4.02 Å and none at 7.79 Å", "energy_meV_per_magnetic_atom": -2.6}, {"order": "parallel spins", "energy_meV_per_magnetic_atom": 0}, {"order": "spins opposed in all of the Ru–Ru pairs at 3.93 Å, none at 4.02 Å and none at 7.79 Å", "energy_meV_per_magnetic_atom": 30}]}, "ground_state": {"method": "r²SCAN", "program": "dft", "energy_above_hull_meV_per_atom": 27}, "notes_on_the_results": {"notes": ["By their coarse meshes of k-points, the list's energies can be several meV off.", "Spins are opposed in half of the Ru–Ru pairs at 3.92 Å and in all at 3.98 Å. The spins form (101) layers 1.3 to 2.5 Å apart, two up and two down.", "This is the lowest state found from 14 collinear starts. The list's distances and energies, per Ru, are from rougher runs with fewer k-points, on the structure relaxed from parallel spins. With the two compared states relaxed and with the full k-points, this state lies 52 meV per Ru below parallel spins. The list leaves out further states, from +4.6 up."]}}